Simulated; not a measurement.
{"formula": "Rb4Mg3H10", "space_group": "Cmce", "property": "point defect", "of": {"defect": "Al on Mg's site", "site": ["Mg", "4a", 0, 0, 0]}, "method": {"name": "r²SCAN supercell at one k-point, searched from several starting structures in PBEsol, corrected for its size, and set against HSE06's band edges", "program": "VASP 6.6.1, with our DFT code for the band edges and the permittivity, and pydefect 0.10.1 for the correction"}, "notes": ["Charges from +1 to −1 were calculated, in a supercell of 102 atoms whose images lie 11.4 Å apart. There, at one mean-value k-point, away from Γ, VASP relaxed eleven defect structures with PBEsol, and then, with r²SCAN, the best at each charge that the defect held. A relaxation stops, often at its first step in the second functional, once it is predicted to gain under 4 meV more in the first or 8 meV in the second, and that gain is counted. One that runs out of steps may have up to 50 meV left. The size correction (after Kumagai and Oba) uses a static permittivity of 6.8 to 10.8 by axis. Of two sites it is on the one that is lowest at a charge of +1, by 0.20 eV in PBEsol. Its other charges were started only there, and on another site its levels may differ.", "The remaining notes are on the crystal's structure and ground state.", "The gap in r²SCAN is typically 20 to 30% too narrow, by our tests."], "caution": "Some of these results are doubtful; see the notes after them.", "structure": {"cell": {"a": 6.004, "b": 14.091, "c": 13.393}, "sites": [["Rb", "8f", 0, 0.04, 0.3611], ["Rb", "8f", 0, 0.243, 0.1042], ["Mg", "4a", 0, 0, 0], ["Mg", "8f", 0, 0.1239, 0.844], ["H", "8e", 0.25, 0.3856, 0.25], ["H", "8f", 0, 0.0252, 0.1447], ["H", "8f", 0, 0.2426, 0.3554], ["H", "16g", 0.2135, 0.0988, 0.9616]], "relaxed_in": "r²SCAN", "starting_structure": "a calculated one from the Materials Project"}, "values": {"host_band_gap_eV": 4.46, "stable_charges": [1, 0], "further_charges_may_be_stable": true, "transition_levels": [{"charges": "+1/0", "above_valence_band_eV": null, "below_conduction_band_eV": null}], "formation_energy_with_fermi_level_at_valence_band_top_eV": {"+1": -2.29, "0": null, "-1": 6.26}, "formation_energy_with_fermi_level_in_mid_gap_eV": -0.06, "growth_for_these_energies": {"chemical_potentials_from_elements_at_0_K_eV": {"Al": -0.04, "Mg": 0.0}, "in_equilibrium_with": ["elemental Mg", "solid Rb₂MgH₄ (structure by analogy)", "solid Mg₃Al₂ from OQMD"]}, "unpaired_electrons": {"+1": 0, "0": 1}}, "ground_state": {"method": "r²SCAN", "program": "our DFT code", "energy_above_hull_meV_per_atom": 0, "magnetic_order": "none"}, "notes_on_the_results": {"notes": ["Aligned by the mean electrostatic potential, HSE06's valence-band top lies 0.39 eV below r²SCAN's, and its conduction-band bottom 0.12 eV above r²SCAN's, whose gap is 3.95 eV with the supercell's settings. Unless it is said below, a deep level stays put while those edges move, so its depth changes by that edge's shift.", "It isn't known whether the defect can turn negative.", "At a charge of +1, it has 6 H at 1.76 Å, where Mg had 6 H at 1.96 Å. At a charge of 0 the defect has the localised electron. 27% of its orbital is on one Al, with 19% in all on two Mg nearby. The Al's 6 bonds to H, of 1.76 Å, lengthen by 0.06 Å. Farther out, two H at 3.92 Å move most, by 0.40 Å outwards.", "At a charge of −1 it or the atoms near it can rearrange, but the best such structure that was found misses being stable by 0.46 eV where it comes nearest: it has 6 H at 1.88 to 1.91 Å, where Mg had 6 H at 1.96 Å.", "By these energies the crystal can't form from H₂ at 1000 K and 1 bar (−0.71 eV for H), so the growth that needs the least of that gas is taken, whether or not it is the best.", "The following capture's numbers are only for information, and aren't settled, since the energy of one of its two charges isn't. At a charge of 0 the defect can capture a hole from the valence-band top, which frees 3.63 eV. The atoms then move, by 2.9 amu^½ Å in mass-weighted distance, and give 0.81 eV to phonons, so the emission peaks at 2.83 eV. Of that relaxation, 0.32 eV is the correction for the cell's size, mostly for the ions' polarisation beyond it. The motion and its forces are only those within the cell. By the forces that set off that motion, the phonons' mean energy is 102 meV, and so the Huang–Rhys factor is 7.9. That makes the band 0.68 eV wide at half its height in the cold, and 0.69 eV at 300 K. The two states' parabolas cross 2.5 eV up, which is the classical barrier to capture without light. Any error in HSE06's gap passes into these energies.", "At a charge of 0 the electron is loosely trapped. In our tests such ones came out up to 1.1 eV deeper than in HSE06, so that charge's energy and levels aren't settled.", "These numbers aren't settled, and are only for information. With the Fermi level at the valence-band top, the formation energy came out at 1.34 eV at a charge of 0. A localised carrier's energy is from an orbital of the distorted cell without it, and moves with its band edge from r²SCAN to HSE06. Counted from the valence-band top, the runs put the level (+1/0) at 3.63 eV.", "With the Fermi level less than 2.29 eV above the valence-band top its energy is below zero, so it would form until it had pushed the Fermi level back.", "Only the nearest neighbours are listed, so longer bonds may be left out. HSE06 often makes so wide a gap too narrow, by a few tenths of an eV or, in the widest, by over 2 eV, so levels may lie further from one edge or both than is given, and one just inside the true gap may be missed. The edges' error also passes into the formation energies of charged states, and of those with a shallow or localised carrier."], "on_the_method": {"known_error": "Twenty donors' levels were 0.15 eV from measured ones on average, but the seven deeper than 0.1 eV were 0.4 off and the worst 1.4; formation energies were 0.5 eV off for Schottky and Frenkel pairs, nearly all in halides, and a like calculation of neutral oxygen vacancies was 0.8 eV off."}}, "run_times": {"this_property": ["Our DFT code, r²SCAN single point (34 atoms, 16 k-points): 17 s on 4 vCPUs (Intel Xeon).", "Our DFT code, HSE06 single point with band energies (34 atoms, 12 k-points, bands at 4 k-points): 3.0 min on 16 vCPUs (Intel Xeon).", "Our DFT code, r²SCAN single point with band energies (34 atoms, 40 k-points, bands at 4 k-points): 16 s on 16 vCPUs (Intel Xeon).", "Our DFT code, r²SCAN DFPT Γ-point phonons, permittivity and Born charges with their ground state (34 atoms, 16 k-points, further k-points of its own for the field's response): 1.7 min on 16 vCPUs (Intel Xeon).", "pydefect, finite-size charge corrections, 14 runs: 2 to 8 s each on 4 vCPUs (AMD EPYC), summing to 45 s.", "Its runs, timed or not, include those on the perfect crystal, and any on an element, but not those behind its hull of competing phases."]}}